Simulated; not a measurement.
{"formula": "Mg(H2PO4)2·2H2O", "space_group": "P2_1/c", "property": "relaxed structure and formation energy", "method": {"name": "r²SCAN+rVV10", "program": "dft", "known_error": "On layered crystals in our tests, it missed measured formation enthalpies by 0.08 eV per atom and volumes by 1.9% on average. Its competing phases and elements may have used any of our builds. Put on one zero, their energies agreed within 0.13 meV per atom in nine of ten, but about one magnetic run in fifty ended in another state."}, "notes": ["A learned potential took the relaxation's first steps, and DFT finished it. No distortion of lower symmetry was looked for, except any that an order of spins or orbitals brings, so the crystal may be unstable against one.", "The hull is built from a list of measured and predicted phases of these elements, in the same method. Most of those were relaxed by a learned potential and then loosely by DFT, which in a few left the potential's cell as it was.", "The formation energy leaves out zero-point energy, which matters with so much hydrogen.", "A label such as H1 counts that element's sites, in the structure's order.", "The formation energy is relative to hcp Mg, H₂ molecules, black P (measured enthalpies usually start from red P or else from white P, which lies higher) and O₂ molecules.", "Our list of phases has no other structure of this formula, so none was compared.", "The gap in r²SCAN+rVV10 is typically 20 to 30% too narrow, by our tests."], "values": {"formation_energy_eV_per_atom": -1.766, "energy_above_hull_meV_per_atom": 0, "cohesive_energy_eV_per_atom": 4.44, "band_gap_eV": 6.32, "gap_is_direct": false, "least_direct_gap_eV": 6.37, "density_g_per_cm3": 2.31, "volume_Å3_per_atom": 8.72, "magnetic_order": "none", "dimensions_of_bonding": 2, "is_polar": false, "nearest_neighbours_Å": {"H–O": 0.99, "P–O": 1.51, "Mg–O": 2.06}, "neighbours": {"Mg": "6 O (2 at 2.06 and 4 at 2.10 Å) [MgO₆ octahedron]", "H1, H2, H3 and H4": "1 O at 0.99 to 1.01 Å, facing 1 O at 1.60 to 1.70 Å (O–H···O 159 to 173°)", "P": "4 O (2 at 1.51, 1 at 1.57 and 1 at 1.58 Å)", "O1 and O3": "1 P at 1.51 Å and 1 Mg at 2.06 to 2.10 Å", "O2 and O4": "1 H at 1.00 to 1.01 Å and 1 P at 1.57 to 1.58 Å", "O5": "2 H at 0.99 and 1.00 Å (102° apart) and 1 Mg at 2.10 Å"}, "lowest_mixture_of_other_formulas": [{"formula": "Mg(H2PO4)2·4H2O", "space_group": "P-1", "share_of_atoms": 0.771, "formation_energy_eV_per_atom": -1.613, "structure_is_from": "the Materials Project"}, {"formula": "MgH2P2O7", "space_group": "C2/c", "share_of_atoms": 0.229, "formation_energy_eV_per_atom": -2.273, "structure_is_by_analogy": true}], "energy_above_that_mixture_meV_per_atom": -2}, "structure": {"cell": {"a": 5.225, "b": 9.89, "c": 8.53, "beta": 123.78}, "sites": [["Mg", "2a", 0, 0, 0], ["H", "4e", 0.1164, 0.2182, 0.5046], ["H", "4e", 0.4021, 0.5759, 0.3361], ["H", "4e", 0.4153, 0.0465, 0.7287], ["H", "4e", 0.4659, 0.6125, 0.1055], ["P", "4e", 0.1019, 0.714, 0.8425], ["O", "4e", 0.0069, 0.163, 0.8519], ["O", "4e", 0.1288, 0.1614, 0.6063], ["O", "4e", 0.1246, 0.6336, 0.3622], ["O", "4e", 0.4229, 0.6471, 0.9834], ["O", "4e", 0.4681, 0.0355, 0.2036]], "relaxed_in": "r²SCAN+rVV10", "before_relaxation": {"source": "a calculated one from the Materials Project", "space_group": "P2_1/c", "cell": {"a": 5.396, "b": 9.982, "c": 8.728, "beta": 123.4}, "sites": [["Mg", "2a", 0, 0, 0], ["H", "4e", 0.1065, 0.2155, 0.5114], ["H", "4e", 0.4167, 0.5796, 0.3374], ["H", "4e", 0.4232, 0.0431, 0.7316], ["H", "4e", 0.4573, 0.6142, 0.0927], ["P", "4e", 0.1017, 0.7164, 0.8362], ["O", "4e", 0.0024, 0.1711, 0.8568], ["O", "4e", 0.1264, 0.1612, 0.6165], ["O", "4e", 0.1347, 0.6324, 0.3661], ["O", "4e", 0.4093, 0.644, 0.9698], ["O", "4e", 0.4611, 0.0388, 0.205]]}}, "notes_on_the_results": {"notes": ["Through its 6 O, Mg shares corners with 4 P. Through its 4 O, P shares corners with 2 Mg.", "The strongest bonds, judged by their lengths, form layers, and the shortest contact between those is H–O at 1.65 Å. Between atoms other than H it is O–O at 2.64 Å.", "The relaxed crystal is itself among the listed phases, one from the Materials Project, and the Materials Project or the COD lists a sample in its space group.", "No moments survive from a start with parallel spins.", "The band gap is indirect, from a point near k = (0.22, 0, −0.53) to Γ. The least direct gap lies at Γ. Here k is in the reciprocal axes of the conventional cell."]}, "run_times": {"relaxation_and_ground_state": ["The learned potential PET-MAD, first guess at the structure, which DFT may not use (42 atoms): 28 s on 4 vCPUs (AMD EPYC).", "r²SCAN+rVV10 single point (42 atoms, 36 k-points, spin-polarised): 13 s on 16 vCPUs (AMD EPYC).", "r²SCAN+rVV10 relaxation, 2 runs (42 atoms): 13 s (108 k-points, 2 steps) and 23 s (36 k-points, 11 steps) on 16 vCPUs (AMD EPYC).", "r²SCAN+rVV10 single point with band energies, 2 runs (42 atoms, 36 k-points): 8 s (bands at 15 k-points) and 17 s (bands at 77 k-points) on 16 vCPUs (AMD EPYC).", "Together these used 22 vCPU-minutes."]}}